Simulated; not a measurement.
{"material": "amorphous Al₀.₅Ga₀.₅O₁.₀₉N₀.₂₇ on Ge", "family": "amorphous insulators on silicon, germanium and other cubic channels", "design": {"channel": "Ge", "host": "Al", "guest": "Ga", "share": 0.5, "nitrogen": 0.2}, "what": "one cell of amorphous Al₀.₅Ga₀.₅O₁.₀₉N₀.₂₇", "formula": "Al27Ga27N14O60", "method": "Quenched from the melt with the learned potential PET-MAD, which also gave the vibrations, and relaxed with its cell in r²SCAN (our DFT code). The gap with vibrations is from one snapshot, so its difference from the gap at rest is noisy. A gap is at Γ. It passes over one filled level for every 20 anions, and up to as many empty ones that are spread over fewer than ten atoms. The optical permittivity is from r²SCAN in VASP.", "check_against_measurements": {"summary": "This method failed its check, against internal photoemission from one group on 12 channels and photoemission from seven groups on silicon. Between channels, a change in the insulator's conduction edge over the channel's valence edge was 0.68 eV off (root mean square), where 0.5 was allowed and predicting no change gives 0.70. A change of insulator was 0.69 eV off for electrons, against 0.64, and 0.87 for holes, against 0.92. Without silica, both were about twice as far off as predicting no change. Against internal photoemission, the conduction edges of insulators other than silica lay 0.5 eV too low on silicon, on average, and 0.5 eV too high on germanium. Barriers for holes were 0.7 eV too high on average, and Al₂O₃'s and HfO₂'s on silicon 0.9 to 2.3 eV too high. Nine of the alloy channels weren't compared, SiGe among them. The channel's gap, which the barrier for electrons subtracts, is unchecked, as are the density, the permittivity and the bonds.", "properties": {}}, "caveats": ["By our own rule, a cell is partly crystallised if its cations' strongest Bragg peak is over half a perfect crystal's. Glassy ones have 0.15 to 0.4 of it, and some lie between.", "The hybrid's gaps of these glasses can miss those of real films by about 2 eV either way. Silica's is 9.9 eV against a measured 8.9 (Afanas'ev and Stesmans, 2000)."], "quench_ps": 14.4, "partly_crystallised": false, "density_g_cm3": 4.138, "optical_permittivity_zz": 3.482, "gap_ev": {"r2scan": 2.651, "hse06": 3.681, "dielectric_dependent_pbe0": 4.738, "dielectric_dependent_pbe0_with_vibrations": 4.54}, "cations": {"Al": {"anions_around": 4.481, "median_bond_angstrom": 1.819}, "Ga": {"anions_around": 4.222, "median_bond_angstrom": 1.905}}, "largest_force_left_ev_angstrom": 0.028, "structure_from_learned_potential": {"lattice_angstrom": [[11.55, 0.0, 0.0], [0.0, 11.55, 0.0], [0.0, 0.0, 11.55]], "sites_fractional": [["N", 0.5121, 0.1358, 0.3494], ["Ga", 0.6288, 0.509, 0.9942], ["Al", 0.1284, 0.4304, 0.6076], ["O", 0.7799, 0.9515, 0.5842], ["Ga", 0.9703, 0.2713, 0.7359], ["Al", 0.8819, 0.4939, 0.5832], ["O", 0.2406, 0.1334, 0.6959], ["Al", 0.4848, 0.9866, 0.4007], ["N", 0.3515, 0.4299, 0.2474], ["O", 0.3974, 0.6632, 0.6932], ["Al", 0.4631, 0.1821, 0.4967], ["O", 0.6559, 0.2627, 0.2113], ["O", 0.2282, 0.4124, 0.7234], ["O", 0.9479, 0.1528, 0.6214], ["N", 0.4253, 0.227, 0.082], ["N", 0.0423, 0.7552, 0.4244], ["Ga", 0.2185, 0.4494, 0.8909], ["Ga", 0.3683, 0.7369, 0.3697], ["O", 0.148, 0.2359, 0.0704], ["Al", 0.6685, 0.7698, 0.9757], ["N", 0.2338, 0.58, 0.0079], ["O", 0.2215, 0.9893, 0.0982], ["O", 0.6379, 0.7866, 0.1454], ["Ga", 0.1304, 0.6205, 0.3735], ["Al", 0.0785, 0.9524, 0.0431], ["O", 0.7737, 0.4063, 0.6377], ["Ga", 0.2374, 0.541, 0.1816], ["Ga", 0.669, 0.2042, 0.3733], ["O", 0.7864, 0.103, 0.3742], ["O", 0.8351, 0.4158, 0.2362], ["O", 0.5306, 0.7224, 0.9155], ["O", 0.0167, 0.0591, 0.1516], ["Al", 0.2946, 0.7661, 0.6538], ["O", 0.4698, 0.6182, 0.406], ["O", 0.9004, 0.503, 0.4339], ["O", 0.785, 0.0705, 0.793], ["O", 0.3987, 0.0389, 0.5179], ["O", 0.9709, 0.5556, 0.0653], ["Al", 0.0365, 0.2634, 0.9728], ["Al", 0.6459, 0.0572, 0.0191], ["O", 0.9907, 0.4193, 0.6658], ["N", 0.8857, 0.6511, 0.6393], ["Al", 0.8717, 0.0102, 0.1404], ["O", 0.3534, 0.377, 0.9322], ["O", 0.7488, 0.3958, 0.017], ["O", 0.8717, 0.3098, 0.8556], ["Al", 0.0607, 0.2005, 0.1999], ["Ga", 0.5012, 0.8688, 0.1589], ["Al", 0.2857, 0.2769, 0.6494], ["O", 0.6881, 0.3565, 0.425], ["Al", 0.555, 0.5974, 0.5356], ["Ga", 0.9058, 0.4514, 0.9601], ["Al", 0.8772, 0.6717, 0.8013], ["O", 0.853, 0.9135, 0.2602], ["Al", 0.6495, 0.3437, 0.5746], ["O", 0.64, 0.2832, 0.7453], ["O", 0.1316, 0.5581, 0.5251], ["Ga", 0.1806, 0.0663, 0.3439], ["O", 0.8619, 0.6557, 0.2411], ["O", 0.7254, 0.6323, 0.0328], ["N", 0.2506, 0.6772, 0.2753], ["O", 0.2835, 0.7917, 0.4985], ["Ga", 0.5226, 0.1698, 0.1942], ["O", 0.1925, 0.9109, 0.3048], ["Ga", 0.743, 0.4042, 0.7977], ["O", 0.4379, 0.8727, 0.3131], ["Al", 0.9418, 0.5215, 0.2144], ["Al", 0.155, 0.8674, 0.4444], ["O", 0.0663, 0.4046, 0.9188], ["Ga", 0.7614, 0.9548, 0.4148], ["Al", 0.6294, 0.9027, 0.6137], ["O", 0.6985, 0.577, 0.4829], ["O", 0.9209, 0.9366, 0.0088], ["Ga", 0.0789, 0.8429, 0.7919], ["O", 0.0358, 0.1743, 0.3558], ["N", 0.2424, 0.1847, 0.2603], ["O", 0.9432, 0.2767, 0.1007], ["O", 0.7911, 0.7915, 0.4335], ["N", 0.3785, 0.7939, 0.0942], ["O", 0.2844, 0.9069, 0.7052], ["N", 0.4904, 0.5293, 0.0861], ["O", 0.0145, 0.7114, 0.8693], ["O", 0.0635, 0.1833, 0.8429], ["O", 0.6052, 0.9253, 0.4621], ["Ga", 0.5444, 0.6649, 0.7658], ["Al", 0.7596, 0.4784, 0.3667], ["O", 0.6031, 0.2002, 0.5497], ["Ga", 0.2786, 0.1403, 0.0951], ["Ga", 0.402, 0.3863, 0.0882], ["Ga", 0.9102, 0.7813, 0.3287], ["O", 0.8409, 0.5329, 0.8427], ["O", 0.0987, 0.8002, 0.0896], ["O", 0.0887, 0.5114, 0.2598], ["Ga", 0.4927, 0.5292, 0.2607], ["Ga", 0.2411, 0.8346, 0.1667], ["O", 0.5377, 0.4554, 0.6013], ["O", 0.5751, 0.1392, 0.9094], ["O", 0.5486, 0.0195, 0.131], ["O", 0.414, 0.2681, 0.7469], ["O", 0.6862, 0.9239, 0.965], ["O", 0.9444, 0.9174, 0.7495], ["O", 0.1374, 0.7473, 0.6758], ["Ga", 0.8277, 0.9286, 0.8786], ["Ga", 0.0834, 0.6619, 0.0085], ["Al", 0.7868, 0.2961, 0.1346], ["Al", 0.7584, 0.701, 0.5509], ["O", 0.6524, 0.5508, 0.2657], ["N", 0.5972, 0.5047, 0.8302], ["Ga", 0.3092, 0.3026, 0.3508], ["N", 0.3554, 0.2935, 0.5043], ["Al", 0.7173, 0.6616, 0.1827], ["O", 0.573, 0.0029, 0.706], ["Al", 0.8713, 0.0283, 0.673], ["Al", 0.0569, 0.1623, 0.5081], ["Ga", 0.0281, 0.6861, 0.5744], ["Al", 0.1879, 0.0875, 0.8326], ["N", 0.1455, 0.0193, 0.503], ["O", 0.2993, 0.1212, 0.9245], ["O", 0.1347, 0.2843, 0.5633], ["O", 0.1286, 0.9563, 0.8898], ["O", 0.7715, 0.1157, 0.0878], ["Al", 0.6371, 0.1238, 0.7671], ["N", 0.6176, 0.733, 0.6286], ["Ga", 0.4031, 0.6597, 0.0164], ["O", 0.7759, 0.7723, 0.8528], ["Ga", 0.5055, 0.3965, 0.7516], ["Al", 0.2753, 0.0169, 0.6045], ["Ga", 0.4252, 0.213, 0.9092]]}, "structure_after_r2scan": {"lattice_angstrom": [[11.852, 0.03, -0.242], [0.03, 11.36, 0.398], [-0.242, 0.398, 11.247]], "sites_fractional": [["N", 0.5269, 0.1408, 0.3606], ["Ga", 0.6232, 0.5108, 0.995], ["Al", 0.1191, 0.4253, 0.6017], ["O", 0.7679, 0.8844, 0.5984], ["Ga", 0.9473, 0.2632, 0.714], ["Al", 0.8658, 0.4966, 0.5788], ["O", 0.2533, 0.1385, 0.6905], ["Al", 0.4787, 0.9889, 0.4], ["N", 0.3535, 0.4352, 0.2431], ["O", 0.3751, 0.6592, 0.7384], ["Al", 0.4661, 0.1823, 0.5031], ["O", 0.6824, 0.2399, 0.2276], ["O", 0.2244, 0.4093, 0.7172], ["O", 0.9421, 0.1537, 0.5982], ["N", 0.433, 0.2298, 0.0841], ["N", 0.0375, 0.7627, 0.4233], ["Ga", 0.2189, 0.4618, 0.8845], ["Ga", 0.3684, 0.7381, 0.3795], ["O", 0.1375, 0.2354, 0.0493], ["Al", 0.6712, 0.7716, 0.9706], ["N", 0.2332, 0.5906, 0.0085], ["O", 0.2169, 0.9988, 0.0987], ["O", 0.635, 0.7822, 0.1484], ["Ga", 0.1346, 0.6329, 0.3787], ["Al", 0.0782, 0.9616, 0.0366], ["O", 0.7865, 0.388, 0.6591], ["Ga", 0.2366, 0.548, 0.187], ["Ga", 0.6824, 0.1897, 0.3924], ["O", 0.7844, 0.0753, 0.4601], ["O", 0.8326, 0.415, 0.2303], ["O", 0.5334, 0.7354, 0.9125], ["O", 0.0126, 0.0663, 0.1395], ["Al", 0.2861, 0.7658, 0.6698], ["O", 0.482, 0.6227, 0.3999], ["O", 0.9024, 0.4951, 0.4216], ["O", 0.769, 0.0691, 0.752], ["O", 0.3948, 0.0386, 0.5124], ["O", 0.9877, 0.5674, 0.0912], ["Al", 0.0295, 0.2674, 0.9387], ["Al", 0.6507, 0.0558, 0.0147], ["O", 0.9856, 0.4142, 0.652], ["N", 0.8865, 0.6473, 0.646], ["Al", 0.874, 0.0139, 0.1195], ["O", 0.3489, 0.3877, 0.9308], ["O", 0.7169, 0.3736, 0.0054], ["O", 0.8876, 0.2823, 0.8608], ["Al", 0.0604, 0.2092, 0.1838], ["Ga", 0.503, 0.8675, 0.1583], ["Al", 0.2929, 0.2862, 0.6463], ["O", 0.7025, 0.3374, 0.4464], ["Al", 0.5773, 0.5876, 0.5283], ["Ga", 0.943, 0.4606, 0.9905], ["Al", 0.8759, 0.6646, 0.811], ["O", 0.8421, 0.9302, 0.2564], ["Al", 0.658, 0.3336, 0.5999], ["O", 0.6415, 0.2859, 0.7655], ["O", 0.1282, 0.5681, 0.5351], ["Ga", 0.1794, 0.0695, 0.3391], ["O", 0.8626, 0.6597, 0.2391], ["O", 0.7233, 0.6287, 0.0372], ["N", 0.2525, 0.6826, 0.2806], ["O", 0.2833, 0.785, 0.5072], ["Ga", 0.5385, 0.17, 0.197], ["O", 0.1953, 0.9137, 0.3095], ["Ga", 0.7549, 0.3835, 0.8341], ["O", 0.4299, 0.8794, 0.3105], ["Al", 0.9455, 0.5194, 0.2505], ["Al", 0.154, 0.8684, 0.4527], ["O", 0.0699, 0.4202, 0.9077], ["Ga", 0.7458, 0.9323, 0.4033], ["Al", 0.616, 0.8818, 0.6164], ["O", 0.7228, 0.5651, 0.5007], ["O", 0.9243, 0.945, 0.9921], ["Ga", 0.0657, 0.8557, 0.7844], ["O", 0.0291, 0.1813, 0.339], ["N", 0.2357, 0.1964, 0.2533], ["O", 0.9435, 0.3039, 0.0848], ["O", 0.7805, 0.7746, 0.4146], ["N", 0.3781, 0.8004, 0.0927], ["O", 0.2894, 0.9077, 0.7119], ["N", 0.4911, 0.536, 0.0836], ["O", 0.0099, 0.7177, 0.8703], ["O", 0.0731, 0.1927, 0.8158], ["O", 0.5989, 0.918, 0.4573], ["Ga", 0.5314, 0.6622, 0.7679], ["Al", 0.7603, 0.4615, 0.3657], ["O", 0.595, 0.1889, 0.5874], ["Ga", 0.2755, 0.1515, 0.0914], ["Ga", 0.4023, 0.3934, 0.086], ["Ga", 0.907, 0.7859, 0.3227], ["O", 0.8487, 0.5203, 0.8696], ["O", 0.1009, 0.8087, 0.0946], ["O", 0.0974, 0.5099, 0.2819], ["Ga", 0.4911, 0.5364, 0.2572], ["Ga", 0.246, 0.8415, 0.169], ["O", 0.5484, 0.4466, 0.5957], ["O", 0.5645, 0.1203, 0.8978], ["O", 0.5681, 0.0186, 0.1404], ["O", 0.4187, 0.2761, 0.7501], ["O", 0.703, 0.9261, 0.9664], ["O", 0.9375, 0.9332, 0.7298], ["O", 0.1295, 0.7649, 0.6723], ["Ga", 0.8265, 0.9331, 0.8566], ["Ga", 0.0893, 0.6737, 0.0141], ["Al", 0.7889, 0.2932, 0.1277], ["Al", 0.7604, 0.719, 0.5652], ["O", 0.6515, 0.5416, 0.2752], ["N", 0.5955, 0.5126, 0.8299], ["Ga", 0.3038, 0.3084, 0.3492], ["N", 0.3627, 0.296, 0.5023], ["Al", 0.7178, 0.6567, 0.1883], ["O", 0.5635, 0.979, 0.706], ["Al", 0.8445, 0.0259, 0.6253], ["Al", 0.0563, 0.1687, 0.4966], ["Ga", 0.0242, 0.6852, 0.5811], ["Al", 0.1915, 0.0954, 0.826], ["N", 0.1459, 0.0232, 0.5025], ["O", 0.2992, 0.1292, 0.9252], ["O", 0.1383, 0.2912, 0.5388], ["O", 0.128, 0.9616, 0.8825], ["O", 0.7754, 0.1268, 0.0722], ["Al", 0.6195, 0.1153, 0.7456], ["N", 0.6045, 0.7161, 0.6224], ["Ga", 0.4019, 0.6724, 0.0068], ["O", 0.7765, 0.771, 0.8484], ["Ga", 0.5145, 0.4001, 0.7561], ["Al", 0.2778, 0.0209, 0.6041], ["Ga", 0.4297, 0.2096, 0.9109]]}, "run_times": ["r²SCAN and HSE06 on the channel's crystal in our DFT code (8 atoms): 44 s on 16 vCPUs (Intel Xeon).", "melt, quench and vibrations of the glass with PET-MAD, 6 runs (128 atoms): 2,276 to 3,330 s each on 4 vCPUs (AMD EPYC).", "r²SCAN relaxation of the glass in our DFT code, 6 runs (128 atoms): 139 to 602 s each on 16 vCPUs (AMD EPYC, Intel Xeon).", "levels of the glass in our DFT code, once with HSE06 and twice with dielectric-dependent PBE0, 6 runs (128 atoms): 248 to 465 s each on 16 vCPUs (AMD EPYC, Intel Xeon).", "melt and quench of the insulator on the channel with PET-MAD, 10 runs (263 atoms): 758 to 1,492 s each on 16 vCPUs (AMD EPYC, Intel Xeon).", "r²SCAN relaxation of the stack in our DFT code, 10 runs (263 atoms): 304 to 744 s each on 16 vCPUs (AMD EPYC, Intel Xeon)."]}